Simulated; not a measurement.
{"formula": "K2Cr2AsSe6", "space_group": "C2/m", "property": "band gap", "method": {"name": "HSE06, without phonons or spin–orbit coupling", "program": "dft", "known_error": "In our tests on 44 magnetic insulators of 3d metals, HSE06 missed the measured gap, mostly an edge of absorption, by 0.7 eV on average, and was usually too wide."}, "notes": ["The least direct gap is taken within one spin.", "HSE06's band edges were sought on its k-mesh, at points where the ground state's bands lie at or near their edges, and where its own levels pointed to a narrower gap. So a place that symmetry doesn't fix is usually taken from those bands, and is only rough.", "HSE06 can open a false gap in a magnetic chalcogenide, pnictide or intermetallic compound of V, Cr, Fe, Co or Ni that is really a metal, or make a real gap far too wide: in one of our tests three times the measured one.", "Coordinates of k are in the reciprocal axes of the conventional cell.", "The remaining notes are on the crystal's structure and ground state.", "r²SCAN+rVV10 can choose the wrong magnetic order, or give one to a crystal that really has none."], "caution": "The crystal's structure or ground state is in some doubt; see the notes after the results.", "values": {"band_gap_eV": 0.59, "gap_type": "between opposite spins", "valence_top_at": "near k = (0, 0.34, 0)", "conduction_bottom_at": "near k = (0.35, 1, −0.38)", "least_direct_gap_eV": 1.02, "least_direct_gap_at": "Γ"}, "structure": {"cell": {"a": 6.457, "b": 11.226, "c": 7.914, "beta": 105.44}, "sites": [["K", "4g", 0, 0.1645, 0], ["Cr", "4h", 0, 0.3326, 0.5], ["As", "2c", 0, 0, 0.5], ["Se", "4i", 0.2851, 0, 0.3181], ["Se", "8j", 0.2309, 0.1703, 0.6811]], "relaxed_in": "r²SCAN+rVV10", "starting_structure": "a calculated one from the Alexandria database"}, "ground_state": {"method": "r²SCAN+rVV10", "program": "dft", "energy_above_hull_meV_per_atom": 13, "band_gap_eV": 0.42, "magnetic_order": "ferromagnetic", "kind_of_order_is_decided_in_this_method": false}, "notes_on_the_results": {"notes": ["The valence top is in the minority spin, and the conduction bottom in the other.", "The remaining notes are on the crystal's structure and ground state.", "The magnetic order is undecided, since the lowest states are too close to rank with confidence."]}, "run_times": {"this_property": ["HSE06 single point with band energies, 2 runs (11 atoms, 30 k-points, bands at 10 k-points, spin-polarised): 33 to 85 s each on 16 vCPUs.", "PBEsol+U single point, 6 runs (11 atoms, 12 k-points, spin-polarised): 13 to 19 s each on 4 vCPUs (Intel Xeon), summing to 96 s.", "PBEsol+U search for the lowest filling of the orbitals (11 atoms, 12 k-points, spin-polarised, light settings): 15 s on 4 vCPUs (Intel Xeon).", "Together these used 39 vCPU-minutes."]}}